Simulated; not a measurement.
{"formula": "Fe2NiAl", "space_group": "F-43m", "property": "plasma frequency and Fermi velocity", "method": {"name": "r²SCAN", "program": "The DFT code and BoltzTraP2 26.3.1", "known_error": "In our tests on 28 metals, its plasma frequencies missed the measured ones by 13% in the median and were mostly too high, most of all in the magnets Fe and FeSn, at 1.7 and 2.6 times the measured."}, "notes": ["BoltzTraP2 interpolated the bands from 145 irreducible k-points. The sums over the Fermi surface are at 300 K, without spin–orbit coupling. The plasma frequency is Drude's, unscreened. All electrons are taken to have one mean free path λ, which isn't calculated. Correlations that make electrons heavier are left out.", "These are the figures of the magnetic order that is given, and can change much with that order.", "The remaining notes are on the crystal's structure and ground state.", "r²SCAN puts the magnetic metals Cr, Fe and Co too low in energy beside many of their compounds, so one that has been made can seem unstable, most of all where that element is among its competing phases.", "r²SCAN can give a metal moments that are too large, or that the real one lacks, and can choose the wrong order."], "structure": {"cell": {"a": 5.704}, "sites": [["Fe", "4a", 0, 0, 0], ["Fe", "4c", 0.25, 0.25, 0.25], ["Ni", "4b", 0.5, 0.5, 0.5], ["Al", "4d", 0.75, 0.75, 0.75]], "relaxed_in": "r²SCAN", "starting_structure": "a calculated one from the Open Quantum Materials Database"}, "values": {"plasma_frequency_eV": 5.61, "rms_fermi_velocity_1e5_m_per_s": 6.69, "resistivity_times_mean_free_path_1e-16_ohm_m2": 12.2, "spin_polarisation_of_current_percent": 97}, "ground_state": {"method": "r²SCAN", "program": "dft", "energy_above_hull_meV_per_atom": 50, "magnetic_order": "ferromagnetic"}, "notes_on_the_results": {"notes": ["The mean plasma frequency is 5.56 eV for the majority spin and 0.72 eV for the minority spin, which add in squares. In these sums the two spins have 0.19 and 0.12 states per eV and atom, with root-mean-square velocities of 8.46 and 1.39 × 10⁵ m/s. With one relaxation time, the current's spin polarisation is 97%, in favour of the majority spin."]}, "run_times": {"this_property": ["r²SCAN single point with band energies, 3 runs (4 atoms, 17×17×17 k-mesh, spin-polarised): from 20 s (bands at 72 k-points) to 39 s (bands at 320 k-points) on 4 vCPUs (AMD EPYC), summing to 84 s.", "BoltzTraP2, band interpolation and Boltzmann transport, 2 runs (4 atoms, 7 bands): 15 s (72 irreducible k-points) and 15 s (145 irreducible k-points) on 4 vCPUs (Intel Xeon).", "Together these used 7.6 vCPU-minutes."]}}